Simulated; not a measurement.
{"formula": "Ca2InN", "space_group": "R-3m", "property": "plasma frequency and Fermi velocity", "method": {"name": "r²SCAN", "program": "The DFT code and BoltzTraP2 26.3.1", "known_error": "In our tests on 28 metals, its plasma frequencies missed the measured ones by 13% in the median and were mostly too high, most of all in the magnets Fe and FeSn, at 1.7 and 2.6 times the measured."}, "notes": ["BoltzTraP2 interpolated the bands from 5576 irreducible k-points. The sums over the Fermi surface are at 300 K, without spin–orbit coupling. The plasma frequency is Drude's, unscreened. All electrons are taken to have one mean free path λ, which isn't calculated. Correlations that make electrons heavier are left out."], "values": {"plasma_frequency_eV": 3.56, "rms_fermi_velocity_1e5_m_per_s": 6.4, "resistivity_times_mean_free_path_1e-16_ohm_m2": 28.0, "lowest_plasma_frequency_eV": 0.81, "highest_plasma_frequency_eV": 4.32, "resistivity_times_mean_free_path_along_best_axis_1e-16_ohm_m2": 19.3, "resistivity_times_mean_free_path_along_worst_axis_1e-16_ohm_m2": 277}, "structure": {"cell": {"a": 3.523, "c": 25.57}, "sites": [["Ca", "6c", 0, 0, 0.2158], ["In", "3a", 0, 0, 0], ["N", "3b", 0, 0, 0.5]], "relaxed_in": "r²SCAN", "starting_structure": "a calculated one from the Alexandria database"}, "ground_state": {"method": "r²SCAN", "program": "dft", "energy_above_hull_meV_per_atom": 58, "magnetic_order": "none"}, "notes_on_the_results": {"notes": ["The plasma frequency is 4.32 eV in the ab plane and 0.81 along c, with a root mean square of 3.56. On their own k-mesh, these sums have 0.27 states per eV and atom at the Fermi level.", "The resistivity times λ is 19.3 × 10⁻¹⁶ Ω m² in the ab plane and 277 along c, with a harmonic mean of 28.0.", "The remaining notes are on the crystal's structure and ground state.", "The crystal lies 58 meV per atom above another structure of this formula, a measured one (COD 1531106) in space group Cmcm."]}, "run_times": {"this_property": ["r²SCAN single point with band energies, 6 runs (4 atoms, 578 k-points): from 9 s (bands at 111 k-points) to 22 s (bands at 320 k-points) on 4 vCPUs (Intel Xeon), summing to 1.8 min.", "r²SCAN single point with band energies, 4 runs (4 atoms, 578 k-points): from 11 s (bands at 728 k-points) to 25 s (bands at 2,788 k-points) on 16 vCPUs (Intel Xeon), summing to 67 s.", "BoltzTraP2, band interpolation and Boltzmann transport, 4 runs (4 atoms, 2 bands): from 7 s (111 irreducible k-points) to 22 s (1,909 irreducible k-points) on 4 vCPUs (AMD EPYC), summing to 48 s.", "BoltzTraP2, band interpolation and Boltzmann transport (4 atoms, 2 bands, 5,576 irreducible k-points): 1.7 min on 32 vCPUs (AMD EPYC).", "Together these used 83 vCPU-minutes."]}}